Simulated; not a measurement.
{"formula": "HgBeTe2", "space_group": "Cm", "property": "Raman spectrum", "method": {"name": "harmonic modes at Γ, from force constants by displacements in r²SCAN+rVV10, and Born charges and Raman tensors by perturbation theory in r²SCAN, with Placzek's formula for a powder's areas at 532 nm and 300 K, off resonance", "program": "The DFT code, with our own scripts for the modes, their symmetries and their areas", "known_error": "In our tests on 40 insulators, half of 110 measured Raman lines were met within 1.4%, and nine in ten within 7%; the line of largest area was the one that is measured strongest in 8 of 10 crystals (whose spectra we took from memory), and no efficiency was set against a measured one."}, "notes": ["Strongest means of largest area. Widths aren't calculated, and a narrow line may stand taller.", "Only a few kinds of bond are examined in naming a mode's motion, so it may also stretch others.", "Stability away from Γ wasn't calculated.", "The values leave out spin–orbit coupling.", "The remaining notes are on the crystal's structure and ground state.", "Without spin–orbit coupling, a narrow gap in r²SCAN+rVV10 of a compound of Sb, Te, Hg or Tl can be too wide as well as too narrow.", "With spin–orbit coupling a gap in r²SCAN+rVV10 is usually too narrow, so it needn't be nearer the real one than the gap without."], "caution": "Some of these results are doubtful; see the notes after them.", "structure": {"cell": {"a": 14.12, "b": 4.239, "c": 7.535, "beta": 98.85}, "sites": [["Hg", "2a", 0, 0, 0], ["Hg", "2a", 0.2409, 0, 0.722], ["Be", "2a", 0.4896, 0, 0.47], ["Be", "2a", 0.7483, 0, 0.2392], ["Te", "2a", 0.2015, 0, 0.0754], ["Te", "2a", 0.4415, 0, 0.7651], ["Te", "2a", 0.6643, 0, 0.5006], ["Te", "2a", 0.9237, 0, 0.3214]], "relaxed_in": "r²SCAN+rVV10", "starting_structure": "a calculated one from the Alexandria database"}, "values": {"lines_allowed_by_symmetry": 21, "strongest_line_cm-1": 64, "strongest_line_percent_of_area": 22, "strongest_line_efficiency_1e-9_per_cm_per_sr": 3200, "total_efficiency_1e-9_per_cm_per_sr": 14000, "lines": [{"frequency_cm-1": 19, "symmetry": "A″", "area_percent_of_strongest": null, "kinetic_energy_and_motion": "Hg 75%, Te 25%"}, {"frequency_cm-1": 32, "symmetry": "A′", "area_percent_of_strongest": null, "kinetic_energy_and_motion": "Hg 64%, Te 35%"}, {"frequency_cm-1": 40, "symmetry": "A″", "area_percent_of_strongest": null, "kinetic_energy_and_motion": "Te 61%, Hg 35%"}, {"frequency_cm-1": 50, "symmetry": "A′", "area_percent_of_strongest": null, "kinetic_energy_and_motion": "Hg 73%, Te 26%"}, {"frequency_cm-1": 64, "symmetry": "A′", "area_percent_of_strongest": 100, "kinetic_energy_and_motion": "Te 60%, Hg 36%"}, {"frequency_cm-1": 70, "symmetry": "A″", "area_percent_of_strongest": 2, "kinetic_energy_and_motion": "Te 93%"}, {"frequency_cm-1": 103, "symmetry": "A′", "area_percent_of_strongest": 20, "kinetic_energy_and_motion": "Te 52%, Hg 47%"}, {"frequency_cm-1": 122, "symmetry": "A′", "area_percent_of_strongest": 82, "kinetic_energy_and_motion": "Te 78%, Hg 20%"}, {"frequency_cm-1": 124, "symmetry": "A″", "area_percent_of_strongest": 16, "kinetic_energy_and_motion": "Te 78%, Hg 22%"}, {"frequency_cm-1": 127, "symmetry": "A″", "area_percent_of_strongest": 6, "kinetic_energy_and_motion": "Te 77%, Hg 23%"}, {"frequency_cm-1": 131, "symmetry": "A′", "area_percent_of_strongest": 73, "kinetic_energy_and_motion": "Te 77%, Hg 23%"}, {"frequency_cm-1": 139, "symmetry": "A′", "area_percent_of_strongest": 7, "kinetic_energy_and_motion": "Te 80%, Hg 20%"}, {"frequency_cm-1": 143, "symmetry": "A′", "area_percent_of_strongest": 13, "kinetic_energy_and_motion": "Te 88%"}, {"frequency_cm-1": 145, "symmetry": "A′", "area_percent_of_strongest": 64, "kinetic_energy_and_motion": "Te 88%"}, {"frequency_cm-1": 152, "symmetry": "A′", "area_percent_of_strongest": 6, "kinetic_energy_and_motion": "Te 92%"}, {"frequency_cm-1": 364, "symmetry": "A″", "area_percent_of_strongest": 22, "kinetic_energy_and_motion": "Be 94%; stretches Be–Te"}, {"frequency_cm-1": 389, "symmetry": "A″", "area_percent_of_strongest": 9, "kinetic_energy_and_motion": "Be 94%; stretches Be–Te"}, {"frequency_cm-1": 418, "symmetry": "A′", "area_percent_of_strongest": 6, "kinetic_energy_and_motion": "Be 95%; stretches Be–Te"}, {"frequency_cm-1": 432, "symmetry": "A′", "area_percent_of_strongest": 6, "kinetic_energy_and_motion": "Be 96%; stretches Be–Te"}, {"frequency_cm-1": 442, "symmetry": "A′", "area_percent_of_strongest": 10, "kinetic_energy_and_motion": "Be 97%; stretches Be–Te"}, {"frequency_cm-1": 455, "symmetry": "A′", "area_percent_of_strongest": 14, "kinetic_energy_and_motion": "Be 99%; stretches Be–Te"}], "optical_modes_by_where_symmetry_allows_them": {"Raman and infrared": "14A′ + 7A″"}, "mean_electronic_permittivity": 9.54}, "ground_state": {"method": "r²SCAN+rVV10", "program": "dft", "energy_above_hull_meV_per_atom": 35, "magnetic_order": "none"}, "notes_on_the_results": {"notes": ["Its lines under 50 cm⁻¹ aren't counted among the strongest, in the shares or in the efficiencies. They lie close to the laser's own line, and their areas go nearly as the inverse square of an unsure frequency. As calculated, and in percent of the strongest line above 50 cm⁻¹, those areas are 15 at 19, 25 at 32, 399 at 40 and 34 at 50 cm⁻¹.", "The line at 122 cm⁻¹ is 82% as strong as the strongest, so a small error could make them change places.", "In the vibration at 64 cm⁻¹, with the largest move of an atom taken as 0.1 Å, the first-order changes of length include −0.04 to +0.06 Å for Hg–Te (2.80 to 2.81 Å long).", "For the three strongest lines above 50 cm⁻¹, the sites with at least 15% of the kinetic energy are: Te3 (32%), Te4 (27%) and Hg2 (23%) in the A′ line at 64 cm⁻¹; Te2 (34%) and Te1 (34%) in the A′ line at 122 cm⁻¹; Te3 (35%), Hg1 (19%), Te2 (17%) and Te4 (15%) in the A′ line at 131 cm⁻¹. An element's sites are numbered in the structure's order.", "With a least direct gap of only 1.14 eV in r²SCAN+rVV10, the Raman strengths are rough, and in our test a gap of 1.2 eV gave ZnO the wrong strongest line. They grow fast as a gap narrows, so any error in the gap shows in them, and a laser of 2.33 eV that is near the real gap, or above it, gives other strengths, by resonance.", "The lowest frequency is too near zero to tell whether the crystal would distort, since for such a vibration a real one under 20 cm⁻¹ can't be told from an imaginary one.", "Polar modes are given at their transverse frequencies, with only the Raman area that is scattered within about 15 cm⁻¹ of those. Their longitudinal and oblique waves scatter at other frequencies, up to 461 cm⁻¹, and are left out of the lines, the total and the shares."]}, "run_times": {"this_property": ["r²SCAN+rVV10 finite-difference Γ-point phonons with their ground state (8 atoms, 108 k-points): 3.4 min on 16 vCPUs (Intel Xeon).", "r²SCAN DFPT permittivity and Born charges with their ground state (8 atoms, 108 k-points, 288-point k-mesh for the density and further k-points of its own for the field's response): 2.4 min on 16 vCPUs (Intel Xeon).", "r²SCAN DFPT Raman tensors and χ⁽²⁾ with their ground state (8 atoms, 108 k-points, 600-point k-mesh for the density and further k-points of its own for the field's response): 20 min on 16 vCPUs (Intel Xeon).", "Together these used 6.9 vCPU-hours."]}}